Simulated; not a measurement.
{"formula": "Ti3PtC", "space_group": "R-3c", "property": "relaxed structure and formation energy", "method": {"name": "r²SCAN", "program": "dft", "known_error": "On alloys and other crystals with few anions or none in our tests, it missed measured formation enthalpies by 0.05 eV per atom and volumes by 1.5% on average. Its competing phases and elements may have used any of our builds. Put on one zero, their energies agreed within 0.13 meV per atom in nine of ten, but about one magnetic run in fifty ended in another state."}, "notes": ["A learned potential took the relaxation's first steps, and DFT finished it. No distortion of lower symmetry was looked for, except any that an order of spins or orbitals brings, so the crystal may be unstable against one.", "The values with spin–orbit coupling rest on a further run, with no atom moved. All the others leave it out.", "The hull is built from a list of measured and predicted phases of these elements, in the same method. Most of those were relaxed by a learned potential and then loosely by DFT, which in a few left the potential's cell as it was.", "In our tests the cohesive energies of 22 transition metals missed by 0.4 eV per atom on average, and a compound carries its elements' errors in proportion.", "The states at the Fermi level are averaged over about 0.1 eV.", "The formation energy is relative to ω-Ti (lower in r²SCAN than its usual form), fcc Pt and graphite.", "Our list of phases has no other structure of this formula, so none was compared."], "values": {"formation_energy_eV_per_atom": -0.938, "energy_above_hull_meV_per_atom": 0, "cohesive_energy_eV_per_atom": 6.41, "band_gap_eV": 0.0, "states_at_fermi_level_per_eV_per_atom": 0.3, "unenhanced_sommerfeld_coefficient_mJ_per_K2_per_mol_of_atoms": 0.71, "density_g_per_cm3": 8.22, "volume_Å3_per_atom": 14.16, "magnetic_order": "none", "formation_energy_with_spin_orbit_eV_per_atom": -0.939, "band_gap_with_spin_orbit_eV": 0.0, "states_at_fermi_level_with_spin_orbit_per_eV_per_atom": 0.31, "dimensions_of_bonding": 3, "is_polar": false, "nearest_neighbours_Å": {"Ti–C": 2.11, "Ti–Pt": 2.54}, "neighbours": {"Ti": "2 C at 2.11 Å (158° apart), 3 Pt (1 at 2.54 and 2 at 2.94 Å) and 8 Ti (4 at 2.94 and 4 at 3.01 Å)", "Pt": "9 Ti (3 at 2.54 and 6 at 2.94 Å)", "C": "6 Ti at 2.11 Å [CTi₆ octahedron]"}, "lowest_mixture_of_other_formulas": [{"formula": "Ti5Pt3", "space_group": "P-4m2", "share_of_atoms": 0.48, "formation_energy_eV_per_atom": -0.866, "structure_is_by_analogy": true}, {"formula": "Ti6C5", "space_group": "C2/m", "share_of_atoms": 0.44, "formation_energy_eV_per_atom": -0.984, "structure_is_from": "Alexandria"}, {"formula": "Ti3Pt", "space_group": "Pm-3n", "share_of_atoms": 0.08, "formation_energy_eV_per_atom": -0.694, "structure_is_from": "the Materials Project"}], "energy_above_that_mixture_meV_per_atom": -33}, "structure": {"cell": {"a": 5.87, "c": 14.238}, "sites": [["Ti", "18e", 0.433, 0, 0.25], ["Pt", "6a", 0, 0, 0.25], ["C", "6b", 0, 0, 0]], "relaxed_in": "r²SCAN", "before_relaxation": {"source": "a calculated one from the Alexandria database", "space_group": "R-3c", "cell": {"a": 5.894, "c": 14.297}, "sites": [["Ti", "18e", 0.4342, 0, 0.25], ["Pt", "6a", 0, 0, 0.25], ["C", "6b", 0, 0, 0]]}}, "notes_on_the_results": {"notes": ["The relaxed crystal is itself among the listed phases, one from Alexandria.", "No lower state came from starting with parallel spins."]}, "run_times": {"relaxation_and_ground_state": ["The learned potential PET-MAD, first guess at the structure, which DFT may not use (10 atoms): 23 s on 4 vCPUs (Intel Xeon).", "r²SCAN single point, 3 runs (10 atoms): from 5 s (6×6×6 k-mesh, light settings) to 7 s (6×6×6 k-mesh, spin-polarised, light settings) on 4 vCPUs, summing to 19 s.", "r²SCAN single point (10 atoms, 6×6×6 k-mesh, spin-polarised, light settings): 3 s on one H100 GPU.", "r²SCAN single point (10 atoms, 9×9×9 k-mesh): 9 s on 16 vCPUs (AMD EPYC).", "r²SCAN relaxation (10 atoms, 7×7×7 k-mesh, 5 steps): 16 s on 4 vCPUs (Intel Xeon).", "r²SCAN single point with band energies (10 atoms, 7×7×7 k-mesh, bands at 162 k-points): 23 s on 4 vCPUs (Intel Xeon 6975P-C).", "r²SCAN single point with density of states (10 atoms, 5×5×5 k-mesh, 10×10×10 k-mesh for the density of states): 10 s on 4 vCPUs (Intel Xeon 6975P-C).", "r²SCAN+SOC single point with density of states (10 atoms, 5×5×5 k-mesh, 10×10×10 k-mesh for the density of states): 11 s on 16 vCPUs (AMD EPYC).", "Together these used 11 vCPU-minutes and 3 s of an H100."]}}